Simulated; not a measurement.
{"subject": "Segregation of P in place of Al to the Σ5 (310)[001] symmetric tilt boundary of IrAl (CsCl type)", "series": ["Guests in place of Al at the Σ5 (310)[001] symmetric tilt boundary of IrAl (CsCl type), in which the guest changes", "P in place of Al at the grain boundaries of IrAl (CsCl type), in which the boundary changes"], "method": "Plane-wave PAW r²SCAN, at a cutoff of 570 eV, with no spin–orbit coupling, zero-point energy or entropy. The periodic cell has 156 sites and one guest for every 0.85 nm² of the boundary, 9.0 Å from its images. Its size is fixed, and its second boundary, whose atoms are held, is 12.8 Å away. The learned potential PET-MAD proposed forms at the boundary from 33 starts. r²SCAN relaxed 4 of those forms, mostly the likeliest to be lowest. The perfect crystal, in a cell of 128 sites, was searched likewise. Throughout, the perfect crystal included, the guest replaces one Al atom. It may prefer another sort of site, which isn't compared here. A guest beside a vacancy wasn't tried, and a large one may lie lower there. Relaxations ran to 0.015 eV/Å, looser than the program's default, on 4 k-points with a Gaussian smearing of 0.25 eV. Each energy is a single point on 26 k-points, at a smearing of 0.15 eV, with a search for lower electronic states, extrapolated to no smearing. In those the program solves a few k-points and interpolates to the rest, which isn't its default, and the search's trials take a coarser mesh. The other cells' meshes are about as dense. The other methods are such single points on r²SCAN's lowest structures, scaled to their own volume of IrAl: PBEsol (330 eV, lengths × 0.9984) and RPBE (330 eV, lengths × 1.0128). Neighbours are an element's atoms up to 1.25 times as far as its nearest. A segregation energy is a form's energy less that of the guest's lowest form in the perfect crystal, so a negative one means that the boundary binds it. Whether the guest would dissolve or precipitate isn't tested.", "known_errors": "In our tests on 6 cases in conducting compounds, twice the area moved the lowest segregation energy by 0.03 eV on average (3% of the mean size, and at most 0.05 eV), and the change in the work of separation by 0.02 eV on average (2% of the mean size, and at most 0.03 eV). Harder searches on other potentials found a form over 0.05 eV lower, in the bulk or at the boundary, in 1 of 20 random cases, and on the faces in 1 of 20. The wider cells were of NiAl, RuAl and TiN, the searches were in those, ZrN and TaN, and neither had a silicide or an antisite. Perfect IrAl is barely stable against vacancies, and in r²SCAN slightly unstable. ", "lab_check": "Too few measurements could be compared to pass or fail our segregation energies in conducting compounds. Against the only one, a loosely measured free energy in NiAl, r²SCAN bound the guest too strongly, by 438% of the measured size.", "clean_boundary": {"method": "r²SCAN", "crystal": "CsCl type", "sigma": 5, "disorientation_deg": 36.87, "energy_J_m2": 1.369, "excess_volume_A": 0.5, "work_of_separation_J_m2": 3.67, "roomiest_hole_radius_A": 2.25, "roomiest_hole_radius_in_the_bulk_A": 1.67, "repeat_in_coincidence_cells": 1, "found_by": "A search of 1,011 trials on interatomic potentials, ranked by the learned PET-MAD, varied the grains' slide, the boundary's number of atoms and its repeat, at the crystal's composition. r²SCAN relaxed the lowest candidates, and this is the lowest of those that ended soundly, or the simplest that ties with it."}, "in_the_perfect_crystal": [{"form": "in place of Al", "r²SCAN": {"site_without_the_guest": {"neighbours": "8 Ir at a mean 2.59 Å and 6 Al at a mean 2.99 Å", "Voronoi_volume_A3": 13.4}, "guest_to_neighbours_A": {"Ir": [2.55, 2.55, 2.55, 2.55, 2.55, 2.55, 2.55, 2.55], "Al": [3.03, 3.03, 3.03, 3.03, 3.03, 3.03]}, "guest_Voronoi_volume_A3": 13.1, "largest_move_of_the_host_A": 0.04, "guest_Bader_charge_e": 0.1}}], "at_the_boundary": [{"form": "in place of Al, 1.3 Å from the plane", "such_places_per_nm2": 7.06, "r²SCAN": {"site_without_the_guest": {"neighbours": "6 Ir at a mean 2.57 Å and 6 Al at a mean 2.92 Å", "Voronoi_volume_A3": 14.5}, "guest_to_neighbours_A": {"Ir": [2.37, 2.37, 2.45, 2.46], "Al": [2.4, 2.85]}, "guest_Voronoi_volume_A3": 14.5, "largest_move_of_the_host_A": 0.42, "guest_Bader_charge_e": -0.35, "segregation_energy_eV": -2.3}}, {"form": "off its site, 0.2 Å from the plane, with one Al site left empty 1.8 Å away", "such_places_per_nm2": 7.06, "r²SCAN": {"site_without_the_guest": {"neighbours": "8 Ir at a mean 2.65 Å and 5 Al at a mean 3.02 Å", "Voronoi_volume_A3": 14.6}, "guest_off_that_site_A": 1.84, "guest_to_neighbours_A": {"Ir": [2.29, 2.29, 2.4, 2.4, 2.42, 2.42], "Al": [2.58, 3.2]}, "guest_Voronoi_volume_A3": 14.0, "largest_move_of_the_host_A": 0.28, "guest_Bader_charge_e": -0.02, "segregation_energy_eV": -2.26}}, {"form": "in place of Al, 3.1 Å from the plane (the tightest site)", "such_places_per_nm2": 7.06, "r²SCAN": {"site_without_the_guest": {"neighbours": "8 Ir at a mean 2.58 Å and 6 Al at a mean 3.03 Å", "Voronoi_volume_A3": 13.4}, "guest_to_neighbours_A": {"Ir": [2.35, 2.35, 2.53, 2.53, 2.55, 2.55, 2.63, 2.63], "Al": [3.05, 3.05, 3.05, 3.06, 3.1, 3.3]}, "guest_Voronoi_volume_A3": 12.7, "largest_move_of_the_host_A": 0.15, "guest_Bader_charge_e": 0.15, "segregation_energy_eV": -1.45}}, {"form": "in place of Al, on the plane (the roomiest site)", "such_places_per_nm2": 3.53, "r²SCAN": {"site_without_the_guest": {"neighbours": "8 Ir at a mean 2.72 Å and 6 Al at a mean 3.11 Å", "Voronoi_volume_A3": 15.9}, "guest_off_that_site_A": 0.52, "guest_to_neighbours_A": {"Ir": [2.4, 2.4, 2.4, 2.41, 3.0], "Al": [3.06, 3.06, 3.18, 3.19, 3.55, 3.56]}, "guest_Voronoi_volume_A3": 15.9, "largest_move_of_the_host_A": 0.07, "guest_Bader_charge_e": 0.04, "segregation_energy_eV": -1.34}}], "lowest_form": {"segregation_energy_eV": {"r²SCAN": -2.3, "PBEsol": -1.93, "RPBE": -1.87}, "agreement": "The methods agree on the sign. In r²SCAN, PBEsol and RPBE the boundary binds the guest. They span 0.43 eV, or 19% of the largest."}, "cohesion": {"method": "The cell is parted at the weakest cut that was found for the clean boundary (others may be as weak) by 13 Å of vacuum, with a dipole correction, and relaxed. The change in the work of separation is the guest's energy on the faces less that in its lowest form at the boundary (Rice and Wang's measure), so a positive one strengthens it and a negative one embrittles it. This is ideal brittle parting, with no plasticity, and it matters only as far as the guest gathers there. r²SCAN relaxed 4 of the potential's forms on the faces.", "lab_check": "Too few measurements could be compared to pass or fail our changes to cohesion in conducting compounds. r²SCAN had the right sign for 0 of 2 guests that mechanical tests find to strengthen NiAl's boundaries, or for 2 of 2 with the guest left where the cut finds it. No other compound was checked.", "with_the_guest_in_its_lowest_form_on_or_just_under_either_face": {"form": "0.9 Å beneath the outermost plane of a face that ends in Al, though open to the vacuum, with one Al site left empty 2.9 Å away", "r²SCAN": {"site_without_the_guest": {"neighbours": "4 Ir at a mean 2.51 Å and 3 Al at a mean 2.91 Å"}, "guest_off_that_site_A": 2.94, "guest_to_neighbours_A": {"Ir": [2.33, 2.33, 2.44, 2.44], "Al": [2.78, 3.1]}, "largest_move_of_the_host_A": 0.14, "guest_Bader_charge_e": 0.02, "change_in_work_function_eV": 0.16, "segregation_energy_eV": -3.94}, "change_in_work_of_separation_eV_per_guest": {"r²SCAN": -1.65, "PBEsol": -1.43, "RPBE": -1.54}, "at_this_coverage": {"r²SCAN": {"J_m2": -0.31, "percent_of_the_clean_work": -8.5}}, "agreement": "The methods agree on the sign. In r²SCAN, PBEsol and RPBE it lowers the work of separation of the boundary. They span 0.22 eV, or 13% of the largest."}, "with_the_guest_left_where_that_cut_finds_it": {"form": "in place of Al, in the outermost plane of a face that ends in Al", "r²SCAN": {"site_without_the_guest": {"neighbours": "4 Ir at a mean 2.51 Å and 3 Al at a mean 2.91 Å"}, "guest_to_neighbours_A": {"Ir": [2.39, 2.39, 2.41, 2.41], "Al": [2.7, 3.06, 3.06]}, "largest_move_of_the_host_A": 0.07, "guest_Bader_charge_e": -0.11, "change_in_work_function_eV": 0.06, "segregation_energy_eV": -3.78}, "change_in_work_of_separation_eV_per_guest": {"r²SCAN": -1.48, "PBEsol": -1.3, "RPBE": -1.37}, "at_this_coverage": {"r²SCAN": {"J_m2": -0.28, "percent_of_the_clean_work": -7.6}}, "agreement": "The methods agree on the sign. In r²SCAN, PBEsol and RPBE it lowers the work of this parting, which isn't the easiest. They span 0.18 eV, or 12% of the largest."}}, "structure": {"about": "The lowest form at the boundary, relaxed in r²SCAN, in Å, from the guest outwards. The boundary is normal to z.", "cell": [[8.981, 0.0, 0.0], [0.0, 9.467, 0.0], [0.0, 0.0, 25.613]], "atoms": "P 0.00 0.00 0.00; Ir 1.47 -1.70 -0.74; Ir -1.48 -1.70 -0.74; Al 0.00 0.36 2.37; Ir 1.44 1.08 -1.67; Ir -1.44 1.08 -1.67; Al 0.00 -0.85 -2.72; Al 0.00 -2.69 1.38; Al 3.04 0.23 0.07; Al -3.04 0.23 0.07; Al 0.00 3.02 -0.56; Ir 1.54 2.33 1.51; Ir -1.54 2.33 1.51; Al 2.98 0.32 2.64; Al -2.98 0.32 2.64; Ir 1.48 -1.60 3.38; Ir -1.48 -1.60 3.38; Al 0.00 -3.66 -1.74; Al 2.99 -0.82 -2.66; Al -2.99 -0.82 -2.66; Al 0.00 2.02 -3.63; Al 2.97 -2.60 1.35; Al -2.98 -2.60 1.35; Al 2.98 3.02 -0.61; Al -2.98 3.02 -0.61; Al 0.00 3.14 3.40; Ir 1.51 -4.50 0.05; Ir -1.51 -4.50 0.05; Ir 1.50 -2.72 -3.65; Ir -1.50 -2.72 -3.65; Ir 1.47 1.21 4.42; Ir -1.48 1.21 4.42; Ir 1.50 0.12 -4.57; Ir -1.50 0.12 -4.58; Ir 4.49 -1.72 -0.75; Ir 4.49 1.14 -1.75; Ir 1.49 3.89 -2.69; Ir -1.50 3.89 -2.69; Al 3.00 -3.65 -1.74; Al -3.00 -3.65 -1.74; Al 2.98 2.03 -3.63; Al -2.98 2.03 -3.63; Ir -4.49 2.03 1.39; Al 0.00 -0.73 5.30; Ir 1.51 -4.42 2.66; Ir -1.51 -4.42 2.66; Al 3.02 3.13 3.38; Al -3.02 3.13 3.38; Al 0.00 -3.52 4.42; Al 0.00 -1.78 -5.56; Ir 4.49 -1.62 3.43; Al 2.98 -0.74 5.32; Al -2.98 -0.74 5.32; Ir 4.49 -4.50 0.07; Ir 4.49 -2.71 -3.65; Al 2.99 -3.52 4.42; Al -2.99 -3.52 4.42; Ir 4.49 0.12 -4.57; Ir 4.49 1.22 4.44; Ir 1.49 2.94 -5.55; Ir -1.50 2.94 -5.55; Al 0.00 -4.63 -4.57; Ir 4.49 3.90 -2.70; Al 3.00 -1.77 -5.55; Al -3.00 -1.77 -5.55; Al 0.00 1.03 -6.49; Al 0.00 2.12 6.33; Ir 4.49 -4.41 2.64; Ir 1.50 4.01 5.41; Ir -1.50 4.01 5.41; Ir 1.49 -2.62 6.33; Ir -1.49 -2.62 6.33; Al 2.99 -4.63 -4.57; Al -3.00 -4.63 -4.57; Al 2.99 1.03 -6.48; Al -3.00 1.03 -6.48; Al 2.98 2.12 6.32; Al -2.98 2.12 6.32; Ir 1.49 0.20 7.24; Ir -1.50 0.20 7.24; Ir 1.50 -3.68 -6.47; Ir -1.50 -3.68 -6.47; Ir 1.50 -0.83 -7.42; Ir -1.50 -0.83 -7.42; Ir 4.49 2.95 -5.55; Ir 4.49 4.01 5.41; Ir 4.49 -2.63 6.34; Al 0.00 -1.70 8.23; Al 0.00 3.91 -7.46; Ir 4.49 0.20 7.24; Al 0.00 -4.54 7.27; Ir 4.49 -3.68 -6.47; Ir 4.49 -0.83 -7.42; Ir 1.50 1.95 -8.38; Ir -1.50 1.95 -8.38; Al 0.00 -2.73 -8.38; Ir 1.49 3.01 8.25; Ir -1.50 3.01 8.25; Al 2.99 -1.70 8.23; Al -3.00 -1.70 8.23; Al 2.99 3.91 -7.46; Al -3.00 3.91 -7.46; Al 2.99 -4.54 7.27; Al -3.00 -4.54 7.27; Al 0.00 1.09 9.16; Al 2.99 -2.73 -8.38; Al -3.00 -2.73 -8.38; Al 0.00 0.08 -9.51; Al 2.99 1.09 9.16; Al -3.00 1.09 9.16; Ir 4.49 1.95 -8.38; Ir 4.49 3.01 8.24; Ir 1.49 -3.62 9.16; Ir -1.50 -3.62 9.16; Al 2.99 0.08 -9.51; Al -3.00 0.08 -9.51; Ir 1.49 -0.79 10.10; Ir -1.50 -0.79 10.10; Ir 1.50 -1.86 -10.18; Ir -1.50 -1.86 -10.18; Ir -1.50 -4.64 -9.37; Ir 1.50 -4.64 -9.37; Al 0.00 2.93 -10.17; Ir 4.49 -3.63 9.16; Al 0.00 3.95 10.15; Al 2.99 2.93 -10.17; Al -3.00 2.93 -10.17; Ir 4.49 -0.79 10.10; Ir 4.49 -1.86 -10.18; Al 2.99 3.95 10.15; Al -3.00 3.95 10.15; Ir 1.49 1.97 11.06; Ir -1.50 1.97 11.06; Ir 4.49 -4.64 -9.37; Al 0.00 -2.70 11.06; Ir 1.50 1.18 -11.46; Ir -1.50 1.18 -11.46; Al 2.99 -2.71 11.06; Al -3.00 -2.71 11.06; Al 0.00 -3.71 -11.46; Ir 4.49 1.97 11.06; Al 0.00 0.08 12.19; Ir 4.49 1.18 -11.46; Al 2.99 -3.71 -11.46; Al -3.00 -3.71 -11.46; Al 2.99 0.08 12.19; Al -3.00 0.08 12.19; Ir 1.50 -1.86 -12.75; Ir -1.50 -1.86 -12.75; Ir 1.49 -4.63 12.06; Ir -1.50 -4.63 12.06; Al 0.00 2.93 -12.76; Al 2.99 2.93 -12.76; Al -3.00 2.93 -12.76; Ir 4.49 -1.86 -12.75; Ir 4.49 -4.63 12.06"}, "run_times": ["relaxations with the learned potential PET-MAD, which propose the guest's sites, 3 runs (128 to 156 atoms): 77 to 102 s each on 16 vCPUs (AMD EPYC, Intel Xeon).", "r²SCAN relaxation, 8 runs (128 to 156 atoms): 139 to 1,121 s each on 8 vCPUs (AMD EPYC, Intel Xeon).", "r²SCAN single point, with a search for lower electronic states, in the DFT code, 3 runs (128 to 156 atoms): 34 to 68 s each on one H200.", "r²SCAN single point, with a search for lower electronic states, in the DFT code, 5 runs (128 to 156 atoms): 346 to 1,247 s each on 16 vCPUs (AMD EPYC, Intel Xeon).", "PBEsol stresses of the perfect crystal, for its lattice, in the DFT code (2 atoms): 8 s on 16 vCPUs (AMD EPYC).", "PBEsol single point, with a search for lower electronic states, in the DFT code, 4 runs (128 to 156 atoms): 179 to 437 s each on 16 vCPUs (AMD EPYC, Intel Xeon).", "PBEsol single point, with a search for lower electronic states, in the DFT code (128 atoms): 16 s on one H200.", "RPBE stresses of the perfect crystal, for its lattice, in the DFT code (2 atoms): 8 s on 16 vCPUs (AMD EPYC).", "RPBE single point, with a search for lower electronic states, in the DFT code, 4 runs (128 to 156 atoms): 110 to 515 s each on 16 vCPUs (AMD EPYC, Intel Xeon).", "RPBE single point, with a search for lower electronic states, in the DFT code, 2 runs (128 to 156 atoms): 29 s each on one H200.", "r²SCAN relaxation, 4 runs (156 atoms): 204 to 719 s each on 16 vCPUs (AMD EPYC, Intel Xeon).", "r²SCAN relaxation, 4 runs (156 atoms): 14 to 27 s each on one H100.", "r²SCAN single point, with a search for lower electronic states, in the DFT code (156 atoms): 82 s on one H100.", "r²SCAN single point, with a search for lower electronic states, in the DFT code, in which at least one calculation stopped for want of memory: 86 s on 16 vCPUs (Intel Xeon).", "r²SCAN single point, with a search for lower electronic states, in the DFT code (156 atoms): 1,408 s on 32 vCPUs (Intel Xeon).", "PBEsol single point, with a search for lower electronic states, in the DFT code, 2 runs (156 atoms): 28 to 29 s each on one H100.", "RPBE single point, with a search for lower electronic states, in the DFT code (156 atoms): 26 s on one H100."]}